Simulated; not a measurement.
{"formula": "BaSr2Mg3", "space_group": "P4/mmm", "property": "optical response and colour of a metal", "method": {"name": "r²SCAN", "program": "dft", "known_error": "In our tests on 21 metals, its reflectance near 633 nm missed the measured one by 4 percentage points in the median, but by 19 to 28 in copper, TiN and AuAl₂, and in an earlier test by 38 in VN."}, "notes": ["The spectrum is that of independent particles, without local fields or spin–orbit coupling. The free electrons' damping isn't calculated, but taken as 0.1 eV. The transitions between bands are smeared by 0.1 eV, and their lifetimes, which would smooth peaks and dips, are left out.", "A reflectance is a flat surface's at normal incidence, and the colour is that of its mirror reflection in daylight. They and ε are means over polarisations. The film is free-standing and has that mean ε, and the sunlight is AM1.5G. The sphere is far smaller than the wavelength, and a value for a range is a mean over photon energy. The dip is the lowest clear local minimum from 390 to 750 nm, and its place is only rough.", "The lowest plasmon is taken as the first energy at which ε₁ rises through zero with an ε₂ under 2, or under 5 if that zero is sharp. The strongest peak of energy loss can lie far higher."], "values": {"unscreened_plasma_energy_of_free_electrons_eV": 3.8, "least_unscreened_plasma_energy_over_polarisations_eV": 3.47, "polarisation_of_plasmon_and_onset": "across c", "lowest_plasmon_eV": 7.92, "interband_onset_eV": null, "reflectance_percent": {"450 nm": 57, "550 nm": 57, "633 nm": 52, "650 nm": 51}, "permittivity_at_633_nm": {"ε1": -3.2, "ε2": 13}, "dip_in_reflectance": {"wavelength_nm": 670, "reflectance_percent": 50}, "interband_ε2": {"0.5 eV": 72, "0.75 eV": 29, "1 eV": 13, "1.25 eV": 9.3, "1.5 eV": 9.9, "2 eV": 13, "3 eV": 5.2, "5 eV": 1.7}, "plasmonic_quality_−ε1/ε2_at_633_nm": 0.25, "colour_CIELAB": {"L*": 80, "a*": -4, "b*": -1, "C*": 4}, "sunlight_absorbed_by_an_opaque_piece_percent": 37, "daylight_through_a_10_nm_film_percent": 35, "width_of_hyperbolic_range_eV": 0.0, "absorption_of_a_small_sphere_in_water_um2_per_um3": {"400 to 700 nm": 32, "700 to 1350 nm": 10}, "mean_interband_ε2_from_800_to_2500_nm": 22}, "structure": {"cell": {"a": 4.257, "c": 12.764}, "sites": [["Ba", "1a", 0, 0, 0], ["Sr", "2g", 0, 0, 0.3389], ["Mg", "1d", 0.5, 0.5, 0.5], ["Mg", "2h", 0.5, 0.5, 0.181]], "relaxed_in": "r²SCAN", "starting_structure": "a calculated one from the Alexandria database"}, "ground_state": {"method": "r²SCAN", "program": "dft", "energy_above_hull_meV_per_atom": 41, "magnetic_order": "none"}, "notes_on_the_results": {"notes": ["The free electrons' plasma energy is 3.80 eV (4.0 across c and 3.5 along c). The plasmon is given for light polarised across c, where the crystal conducts best. With the transitions between bands, the lowest plasmon lies at 7.92 eV, where that polarisation's ε₁ rises through zero and ε₂, with the free electrons' part, is 0.39. By axis, the lowest plasmons are: 7.92 eV across c and 7.87 eV along c.", "Up to 8 eV, the mean ε₂ of the transitions between bands has a local peak of 13 at 2.0 eV. For light polarised across c, the ε₂ of the transitions between bands is already over 1 at 0.3 eV, the lowest energy that is looked at, so no onset is given. A clear window, in which it stays under 1 just above the plasmon, is looked for only where the plasmon lies under 5 eV.", "At 633 nm, depending on the polarisation, it reflects 51% across c and 54% along c, a contrast of 2 points by the unrounded values.", "Between 0.5 and 5 eV, a small sphere of it in water absorbs with its most prominent peak at 4.36 eV, where its cross-section for each volume is 204 μm² per μm³ and ε is −2.8 + 1.8i. The sphere's plasmon needs ε₁ near −3.5 and a small ε₂."]}, "run_times": {"this_property": ["r²SCAN single point with independent-particle optics (6 atoms, 256 k-points, 128-point k-mesh for the optics, 108 bands, k·p interpolation between the k-points): 53 s on 4 vCPUs (AMD EPYC)."]}}